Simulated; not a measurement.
{"formula": "InTeS", "space_group": "P2_1/c", "property": "infrared spectrum", "method": {"name": "r²SCAN+rVV10, from the harmonic vibrations at Γ and the Born charges, with the response to a field in r²SCAN", "program": "dft", "known_error": "In our tests of r²SCAN on 200 measured infrared and Raman lines of 41 crystals, half of the frequencies were within 1.6% and nine in ten within 7%, soft ones worst, but no intensity was compared with a measurement."}, "notes": ["By symmetry, the optical modes are 9Ag + 9Bg, seen in Raman spectra alone; and 8Au + 7Bu, seen in infrared spectra alone.", "Only a few kinds of bond are examined in naming a mode's motion, so it may also stretch others.", "The lines are at their harmonic, transverse frequencies, and a negative one is imaginary. Stability away from Γ wasn't calculated. Intensities are areas, averaged over directions and for a mole of the formula as it's written. A relative one has the largest as 100, and is null where symmetry forbids the line. Brackets give the direction of the field that is absorbed. Only the main shares of the kinetic energy are given.", "The values leave out spin–orbit coupling."], "caution": "Some of these results are doubtful; see the notes after them.", "structure": {"cell": {"a": 7.084, "b": 5.665, "c": 8.256, "beta": 90.53}, "sites": [["In", "4e", 0.1486, 0.1935, 0.3741], ["Te", "4e", 0.4785, 0.684, 0.6165], ["S", "4e", 0.0533, 0.7498, 0.8772]], "relaxed_in": "r²SCAN+rVV10", "starting_structure": "a calculated one from the Alexandria database"}, "values": {"infrared_active_lines": 15, "strongest_line_cm-1": null}, "ground_state": {"method": "r²SCAN+rVV10", "program": "dft", "energy_above_hull_meV_per_atom": 58, "magnetic_order": "none"}, "notes_on_the_results": {"notes": ["In r²SCAN+rVV10 the gap is only 0.11 eV, under the 0.3 eV that we ask of an infrared spectrum. So the spectrum's numbers are only as calculated, and none but the number of lines counts as a value.", "The second strongest line, at 269 cm⁻¹, is 89% as strong as the strongest, so a small error could make them change places.", "The Born charges, as means over directions and each element's atoms, are 3.30 for In, −0.78 for Te and −2.52 for S. A line's dipole needn't follow from the mean Born charges, since their principal values run from −2.49 to 1.42 for Te and from −2.92 to −1.85 for S.", "The lowest vibration at Γ, at 14i cm⁻¹, is too near zero to tell whether the crystal would distort.", "The remaining notes are on the crystal's structure and ground state.", "In r²SCAN+rVV10, a gap as narrow as this crystal's is often half the real one, or less."]}, "run_times": {"this_property": ["r²SCAN+rVV10 finite-difference Γ-point phonons with their ground state, 2 runs (12 atoms): 3.2 min (120 k-points) and 12 min (480 k-points) on 16 vCPUs (AMD EPYC).", "r²SCAN DFPT permittivity and Born charges with their ground state (12 atoms, 120 k-points, further k-points of its own for the field's response): 8.1 min on 4 vCPUs (Intel Xeon 6975P-C).", "Together these used 4.6 vCPU-hours."]}}